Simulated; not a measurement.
{"fragment": "HCO", "formula": "CHO", "covered_by": "O*, 7 in the cell, or 6.2 a nm²", "face": "Mo(110)", "about": "Part of a network of reactions for the thermal atomic layer deposition of Mo on itself. The slab was cut from the crystal at rev-vdW-DF2's lattice (a = 3.149 Å), and is 6.7 Å thick, with its lowest 50% of atoms held. In rev-vdW-DF2's tests of this slab with Cl, CO and an adatom, a finer k-mesh than the energies' moved an energy of adsorption by up to 0.03 eV (1.5%), a wider cell (where the site was the same) by 0.02 eV (0.8%), and more held layers by 0.02 eV (0.9%), where the percentages are of those energies' mean size. ", "method": "Plane-wave PAW DFT in our DFT code. rev-vdW-DF2 made the structures and vibrations, from starts that learned potentials proposed, and r²SCAN+rVV10, optB88-vdW and RPBE are single points on those structures. optB88-vdW is close kin to rev-vdW-DF2, so their agreement shows little. RPBE has no dispersion, so it binds large fragments too weakly, to the slab and to each other. A star marks what is adsorbed. Energies are electronic, with no zero-point energy unless they say so. PET-MAD ran with D3 dispersion. The slab is Mo64, with its lowest 32 atoms held, in a cell of 1.12 nm² by 22.5 Å, with a dipole correction. Its k-mesh is 2×2 shifted for structures and 3×3 for energies, which are extrapolated from a Gaussian smearing of 0.2 eV. Each energy had a search for lower electronic states. rev-vdW-DF2's also tested for a magnet, and the other methods have spin only where it found one. In a bond or a structure the slab's atoms are marked (s) and the layer's (l), and z is from the slab's highest atom under the layer alone. Atoms count as bonded within 1.22 times the sum of their covalent radii plus 0.1 Å, and hollows of different stacking aren't told apart. Wavenumbers are with the slab held still, so by the reduced mass the stretch of a bond to one of its atoms is too low, by up to about half where that atom is much the lighter. The layer is held still too, so the stretch of a heavy atom's bond to one of its light atoms can be several times too low. The layer's copies are spectators, and whatever the equation names is added to them. Every structure has that same count, which stay whole on the slab but are arranged anew, and its energy is taken against the layer alone, as its own search arranged it, which needn't be the lowest way. What is added can squeeze the spectators into the rest of a small cell, which can cost more than on a wide face at this coverage. Only a metal atom that is added, bare or in a complex, may bond to spectators, and not if one of its ligands is their like. Any other bond to one counts as another species, and so as another step. Whether such a layer would form, or last at a process's temperature, isn't tested here.", "the_layer_alone_in_rev-vdW-DF2": {"copies_by_their_bonds": {"O to 3 Mo": 7}}, "known_errors": ["Against 9 binding energies of H, O and small molecules on Ru, Rh and Ir, derived from measurements, the mean absolute error was 0.33 eV (29% of the mean size) in rev-vdW-DF2, 0.49 (43%) in r²SCAN+rVV10, 0.33 (29%) in optB88-vdW and 0.29 (25%) in RPBE. In rev-vdW-DF2, all of them were too strong. RPBE's error is mostly that of NH₃ and two alkanes, which it binds too weakly or not at all. In rev-vdW-DF2, 7 differences between them of over 0.2 eV (0.61 on average) were 25% off, and 100% had the right sign. So rev-vdW-DF2 missed our pass mark (0.2 eV and 25%, with differences under 50% off and 85% right in sign). Trends between faces are barely tested. No measured case had a halogen, a precursor or a large ligand, or was on Mo or a compound.", "That check is of clean faces. Among spectators only two values were checked, water's binding among O on Ru and CO's barrier to burning among O on Rh (with 0.44 of a layer, against the measured 0.5), and the mean absolute error was 0.18 eV (20% of the mean size) in rev-vdW-DF2, 0.33 (37%) in r²SCAN+rVV10, 0.18 (21%) in optB88-vdW and 0.27 (30%) in RPBE. These are too few for a pass.", "A lower arrangement may exist. A fragment that is no step's reactant has seldom had such a start.", "Of 161 random states and tops on covered faces, a search twice as long from another seed found one lower by over 0.1 eV for 29 (18%), by 1.12 eV at most, and only a higher one for 25. It found one for 1 of the 2 that had none.", "In 14 random cases with no spin in the narrower cells, VASP's r²SCAN+rVV10 gave the saddles' heights over their two ends within 0.008 eV of this program's on average (1.0% of their mean size), and 0.04 eV at worst."], "search": "The learned potential PET-MAD relaxed 72 starts, and then 32 changes to the lowest. Some were set aside, as it bonded to a spectator (8 starts); it broke up (2 starts). Another learned potential relaxed the lowest again. DFT relaxed 5 of the proposed structures.", "reaction": "CH4(g) + H2O(g) → HCO* + 2.5 H2(g)", "its_energy_eV": {"covered": {"rev-vdW-DF2": 0.66, "r²SCAN+rVV10": 0.72, "optB88-vdW": 0.67, "RPBE": 1.53, "range": "0.87 eV, 97% of their mean size (0.06 eV without RPBE)", "signs": "agree"}, "clean": {"rev-vdW-DF2": 0.19, "r²SCAN+rVV10": 0.25, "optB88-vdW": 0.16, "RPBE": 0.96}}, "rise_from_the_clean_face_eV": {"rev-vdW-DF2": 0.47, "r²SCAN+rVV10": 0.47, "optB88-vdW": 0.51, "RPBE": 0.57, "range": "0.10 eV, 20% of their mean size (0.04 eV without RPBE)", "signs": "agree"}, "in_rev-vdW-DF2": {"bonded": "C to 3 Mo; O to 2 Mo", "bonded_on_the_clean_face": "C to 3 Mo; O to 2 Mo", "bonds_to_the_slab_Å": {"C1–Mo(s)": [2.14, 2.31, 2.35], "O3–Mo(s)": [2.08, 2.17]}, "own_bonds_Å": {"C1–H2": 1.1, "C1–O3": 1.39}, "bader_charge_e": -1.0, "bader_charges_e": {"C1": -0.08, "H2": 0.09, "O3": -1.01}, "work_function_eV": {"the_layer_alone": 5.21, "with_it": 5.25}, "wavenumbers_cm-1": "249 321 348 422 501 694 982 1173 2944", "to_the_nearest_spectators_Å": ["O3–O(l) 2.51", "O3–O(l) 2.79", "C1–O(l) 2.88"], "structure_Å": "C1 0.00 0.00 1.47; H2 0.34 -0.44 2.42; O3 -0.48 1.30 1.63; Mo(s) 0.87 1.63 0.08; Mo(s) 1.64 -0.81 -0.01; Mo(s) -1.19 -0.91 -0.06; Mo(s) -1.96 1.72 0.10; O(l) -1.62 3.48 1.12; O(l) 1.31 3.39 1.15; O(l) 1.38 -2.50 1.13"}, "run_times": ["a search for a fragment's layers with the learned potential PET-MAD (89 atoms): 1,288 s on 16 vCPUs (AMD EPYC).", "anneals by molecular dynamics, and relaxations with a learned potential, and not DFT (71 atoms): 128 s on one shared H100.", "relaxations with a learned potential, and not DFT, 2 runs (71 to 74 atoms): 1 to 3 s each on one shared H100.", "rev-vdW-DF2 relaxation of a slab in our DFT code, 10 runs (71 to 74 atoms): 40 to 395 s each on 16 vCPUs (AMD EPYC, Intel Xeon).", "rev-vdW-DF2 single point on a slab in our DFT code, with a search for lower electronic states, 3 runs (71 to 74 atoms): 17 to 927 s each on 16 vCPUs (AMD EPYC, Intel Xeon).", "a search for a fragment's poses with the learned potential PET-MAD (67 atoms): 72 s on 16 vCPUs (AMD EPYC).", "a search for a fragment's poses among spectators with the learned potential PET-MAD (74 atoms): 147 s on 16 vCPUs (AMD EPYC).", "r²SCAN+rVV10 single point on a slab in our DFT code, with a search for lower electronic states, 2 runs (71 to 74 atoms): 104 to 426 s each on 16 vCPUs (AMD EPYC, Intel Xeon).", "optB88-vdW single point on a slab in our DFT code, with a search for lower electronic states, 2 runs (71 to 74 atoms): 49 to 51 s each on 16 vCPUs (AMD EPYC).", "RPBE single point on a slab in our DFT code, with a search for lower electronic states, 2 runs (71 to 74 atoms): 34 to 83 s each on 16 vCPUs (AMD EPYC).", "rev-vdW-DF2 force constants of an adsorbate by finite differences in our DFT code (74 atoms): 518 s on 16 vCPUs (Intel Xeon)."]}